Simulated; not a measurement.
{"formula": "Ba2CeCrO6", "space_group": "I4/mmm", "property": "Bader charges", "method": {"name": "r²SCAN+U (U = 1 eV on Ce and 1 eV on Cr), with Bader's analysis of the density", "program": "our DFT code", "known_error": "In our tests on over 100 crystals, our DFT code's and VASP's mean charges of an element differed by 0.01 e in the median, and by about 0.3 e at most, in perchlorates, where our DFT code's match a calculation with all the electrons."}, "notes": ["A Bader charge is not an oxidation state: in a salt it's usually smaller, and in an alloy it also counts how the atoms share the space.", "Our own script averages the atoms' charges, and gives any maximum of the density on a bond between two like atoms of a non-metal or metalloid to those atoms.", "The remaining notes are on the crystal's structure and ground state.", "r²SCAN+U can choose the wrong magnetic order, or give one to a crystal that really has none.", "With a U, an order of the d orbitals can distort a crystal far more than it really does."], "caution": "The crystal's structure or ground state is in some doubt; see the notes after the results.", "structure": {"cell": {"a": 5.896, "c": 8.3}, "sites": [["Ba", "4d", 0, 0.5, 0.25], ["Ce", "2a", 0, 0, 0], ["Cr", "2b", 0, 0, 0.5], ["O", "4e", 0, 0, 0.271], ["O", "8h", 0.2659, 0.2659, 0]], "relaxed_in": "r²SCAN+U (U = 1 eV on Ce and 1 eV on Cr)", "starting_structure": "a calculated one from the Alexandria database"}, "values": {"mean_charges_e": {"Ba": 1.58, "Ce": 2.29, "Cr": 2.1, "O": -1.26}, "mean_basin_volumes_Å3": {"Ba": 22.2, "Ce": 14.7, "Cr": 6.8, "O": 13.0}}, "ground_state": {"method": "r²SCAN+U", "program": "our DFT code", "energy_above_hull_meV_per_atom": 43, "magnetic_order": "antiferromagnetic", "kind_of_order_is_decided_in_this_method": false}, "notes_on_the_results": {"notes": ["The remaining notes are on the crystal's structure and ground state.", "The crystal's structure is within 0.1 Å of space group Fm-3m.", "The crystal's relaxation began in space group Fm-3m with 10 atoms in the primitive cell, and didn't keep that symmetry.", "The magnetic order is undecided, since the lowest states are too close to rank with confidence.", "The gap depends on the order: in r²SCAN+U and on the same k-points, another state, with a net moment of 2.0 μB per formula unit, has a gap that is 0.20 eV narrower.", "In our tests on oxides of tetravalent or pentavalent Cr, so narrow a gap in r²SCAN with a U was typically a quarter of HSE06's. So it may be several times too narrow, though the only one that we could set against measurement was too wide."]}, "run_times": {"this_property": ["Our DFT code, r²SCAN+U single point with Bader charges (20 atoms, 200 k-points, spin-polarised): 92 s on 16 vCPUs (Intel Xeon)."]}}